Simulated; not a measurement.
{"formula": "C15H16O3S", "space_group": "Pc", "property": "electric field gradients and quadrupole couplings", "method": {"name": "r²SCAN+rVV10", "program": "dft", "known_error": "In our tests on 74 crystals, 83 quadrupole couplings of various elements lay typically 10% from the measured ones, and within 25% four times in five, though small ones can be far off."}, "notes": ["The gradients are for atoms at rest. Vzz is the tensor's principal value of largest size. A coupling is the size of eQVzz/h, for the isotope's tabulated quadrupole moment Q (Stone, IAEA, INDC(NDS)-0833, 2021). A site's number counts its element's sites in the structure's order.", "Our tests had no ²H. Where water or a CH₃, NH₃ or NH₄ group turns, a measured coupling is an average, and can be far smaller.", "The remaining notes are on the crystal's structure and ground state.", "In a crystal of molecules, the gap in r²SCAN+rVV10 was typically 35 to 45% narrower than by G₀W₀ in our tests."], "values": {"sites": {"C1": {"Vzz_1e21_V_per_m2": 4.49, "asymmetry": 0.12}, "C2": {"Vzz_1e21_V_per_m2": 4.28, "asymmetry": 0.07}, "C3": {"Vzz_1e21_V_per_m2": -3.64, "asymmetry": 0.27}, "C4": {"Vzz_1e21_V_per_m2": 2.0, "asymmetry": 0.27}, "C5": {"Vzz_1e21_V_per_m2": 2.07, "asymmetry": 0.38}, "C6": {"Vzz_1e21_V_per_m2": 3.02, "asymmetry": 0.07}, "C7": {"Vzz_1e21_V_per_m2": 3.15, "asymmetry": 0.01}, "C8": {"Vzz_1e21_V_per_m2": 2.05, "asymmetry": 0.64}, "C9": {"Vzz_1e21_V_per_m2": 2.46, "asymmetry": 0.5}, "C10": {"Vzz_1e21_V_per_m2": -1.92, "asymmetry": 0.41}, "C11": {"Vzz_1e21_V_per_m2": 3.21, "asymmetry": 0.17}, "C12": {"Vzz_1e21_V_per_m2": 3.06, "asymmetry": 0.1}, "C13": {"Vzz_1e21_V_per_m2": 2.03, "asymmetry": 0.31}, "C14": {"Vzz_1e21_V_per_m2": 1.98, "asymmetry": 0.23}, "C15": {"Vzz_1e21_V_per_m2": -3.59, "asymmetry": 0.13}, "H1": {"Vzz_1e21_V_per_m2": 2.7, "asymmetry": 0.08, "isotope": "2H", "quadrupole_coupling_size_MHz": 0.186, "highest_NQR_line_MHz": 0.143}, "H2": {"Vzz_1e21_V_per_m2": 2.75, "asymmetry": 0.08, "isotope": "2H", "quadrupole_coupling_size_MHz": 0.19, "highest_NQR_line_MHz": 0.146}, "H3": {"Vzz_1e21_V_per_m2": 2.73, "asymmetry": 0.08, "isotope": "2H", "quadrupole_coupling_size_MHz": 0.189, "highest_NQR_line_MHz": 0.145}, "H4": {"Vzz_1e21_V_per_m2": 2.69, "asymmetry": 0.08, "isotope": "2H", "quadrupole_coupling_size_MHz": 0.186, "highest_NQR_line_MHz": 0.143}, "H5": {"Vzz_1e21_V_per_m2": 2.68, "asymmetry": 0.08, "isotope": "2H", "quadrupole_coupling_size_MHz": 0.185, "highest_NQR_line_MHz": 0.142}, "H6": {"Vzz_1e21_V_per_m2": 2.92, "asymmetry": 0.09, "isotope": "2H", "quadrupole_coupling_size_MHz": 0.202, "highest_NQR_line_MHz": 0.156}, "H7": {"Vzz_1e21_V_per_m2": 2.88, "asymmetry": 0.06, "isotope": "2H", "quadrupole_coupling_size_MHz": 0.199, "highest_NQR_line_MHz": 0.152}, "H8": {"Vzz_1e21_V_per_m2": 2.83, "asymmetry": 0.07, "isotope": "2H", "quadrupole_coupling_size_MHz": 0.196, "highest_NQR_line_MHz": 0.15}, "H9": {"Vzz_1e21_V_per_m2": 2.83, "asymmetry": 0.06, "isotope": "2H", "quadrupole_coupling_size_MHz": 0.195, "highest_NQR_line_MHz": 0.149}, "H10": {"Vzz_1e21_V_per_m2": 2.51, "asymmetry": 0.03, "isotope": "2H", "quadrupole_coupling_size_MHz": 0.173, "highest_NQR_line_MHz": 0.131}, "H11": {"Vzz_1e21_V_per_m2": 2.58, "asymmetry": 0.03, "isotope": "2H", "quadrupole_coupling_size_MHz": 0.179, "highest_NQR_line_MHz": 0.135}, "H12": {"Vzz_1e21_V_per_m2": 2.82, "asymmetry": 0.03, "isotope": "2H", "quadrupole_coupling_size_MHz": 0.195, "highest_NQR_line_MHz": 0.148}, "H13": {"Vzz_1e21_V_per_m2": 2.78, "asymmetry": 0.07, "isotope": "2H", "quadrupole_coupling_size_MHz": 0.192, "highest_NQR_line_MHz": 0.147}, "H14": {"Vzz_1e21_V_per_m2": 2.87, "asymmetry": 0.06, "isotope": "2H", "quadrupole_coupling_size_MHz": 0.199, "highest_NQR_line_MHz": 0.152}, "H15": {"Vzz_1e21_V_per_m2": 2.91, "asymmetry": 0.09, "isotope": "2H", "quadrupole_coupling_size_MHz": 0.201, "highest_NQR_line_MHz": 0.156}, "H16": {"Vzz_1e21_V_per_m2": 2.69, "asymmetry": 0.08, "isotope": "2H", "quadrupole_coupling_size_MHz": 0.186, "highest_NQR_line_MHz": 0.143}, "O1": {"Vzz_1e21_V_per_m2": 17.4, "asymmetry": 0.77, "Vzz_axis": "at 32° to its shortest bond (to C)", "isotope": "17O", "quadrupole_coupling_size_MHz": 10.8, "highest_NQR_line_MHz": 2.96}, "O2": {"Vzz_1e21_V_per_m2": 16.2, "asymmetry": 0.24, "Vzz_axis": "towards a neighbouring S", "isotope": "17O", "quadrupole_coupling_size_MHz": 10.0, "highest_NQR_line_MHz": 2.97}, "O3": {"Vzz_1e21_V_per_m2": 17.3, "asymmetry": 0.73, "Vzz_axis": "at 31° to its shortest bond (to C)", "isotope": "17O", "quadrupole_coupling_size_MHz": 10.7, "highest_NQR_line_MHz": 2.95}, "S": {"Vzz_1e21_V_per_m2": -18.5, "asymmetry": 0.28, "isotope": "33S", "quadrupole_coupling_size_MHz": 31.1, "highest_NQR_line_MHz": 15.7}}}, "structure": {"cell": {"a": 15.254, "b": 5.391, "c": 7.923, "beta": 106.04}, "sites": [["C", "2a", 0, 0.0138, 0], ["C", "2a", 0.0908, 0.4873, 0.729], ["C", "2a", 0.228, 0.2787, 0.301], ["C", "2a", 0.2698, 0.4471, 0.2144], ["C", "2a", 0.2758, 0.071, 0.3836], ["C", "2a", 0.3598, 0.4079, 0.2132], ["C", "2a", 0.3648, 0.0332, 0.3792], ["C", "2a", 0.4083, 0.2014, 0.2949], ["C", "2a", 0.5062, 0.1659, 0.3023], ["C", "2a", 0.6851, 0.2759, 0.4687], ["C", "2a", 0.7236, 0.4543, 0.3841], ["C", "2a", 0.7342, 0.0668, 0.5416], ["C", "2a", 0.8109, 0.4207, 0.3688], ["C", "2a", 0.8226, 0.0333, 0.5287], ["C", "2a", 0.8609, 0.2107, 0.4419], ["H", "2a", 0.0071, 0.0234, 0.1408], ["H", "2a", 0.0227, 0.4945, 0.2466], ["H", "2a", 0.0666, 0.0137, 0.478], ["H", "2a", 0.0863, 0.4834, 0.5889], ["H", "2a", 0.1225, 0.3146, 0.789], ["H", "2a", 0.2343, 0.39, 0.6505], ["H", "2a", 0.2433, 0.0577, 0.9527], ["H", "2a", 0.3924, 0.4586, 0.6474], ["H", "2a", 0.4015, 0.13, 0.941], ["H", "2a", 0.525, 0.2467, 0.1905], ["H", "2a", 0.5276, 0.0281, 0.8214], ["H", "2a", 0.6849, 0.3803, 0.8337], ["H", "2a", 0.704, 0.0714, 0.1083], ["H", "2a", 0.8412, 0.4442, 0.8002], ["H", "2a", 0.8602, 0.1302, 0.0858], ["H", "2a", 0.9694, 0.1865, 0.9381], ["O", "2a", 0.1407, 0.303, 0.3129], ["O", "2a", 0.5554, 0.3984, 0.9614], ["O", "2a", 0.9465, 0.1947, 0.4223], ["S", "2a", 0.5745, 0.3306, 0.4972]], "relaxed_in": "r²SCAN+rVV10", "starting_structure": "a measured one from the Crystallography Open Database"}, "ground_state": {"method": "r²SCAN+rVV10", "program": "dft", "energy_above_hull_meV_per_atom": 208, "magnetic_order": "none"}, "notes_on_the_results": {"notes": ["By Löwdin's projections, O1's p orbital along the axis of Vzz holds 1.25 electrons, and the two across it 1.73 each on average; O2's p orbital along the axis of Vzz holds 1.37 electrons, and the two across it 1.80 each on average; O3's p orbital along the axis of Vzz holds 1.25 electrons, and the two across it 1.73 each on average. These counts move charge from anions to cations, so they compare only between sites with like neighbours, and to about 0.03 electron. In our tests such counts followed large changes of a gradient, but not always those of about 10%.", "The remaining notes are on the crystal's structure and ground state.", "Its volume ends 5% smaller than in the measured structure from which it began. The calculation leaves out thermal and zero-point expansion."]}, "run_times": {"this_property": ["r²SCAN+rVV10 single point with electric field gradients (70 atoms, 72 k-points): 39 s on 16 vCPUs (AMD EPYC).", "r²SCAN+rVV10 single point (70 atoms, 72 k-points): 49 s on 16 vCPUs (AMD EPYC).", "Together these used 23 vCPU-minutes."]}}